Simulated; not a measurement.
{"formula": "Mg2Ir3Ga2", "space_group": "R-3m", "property": "electric field gradients and quadrupole couplings", "method": {"name": "r²SCAN", "program": "dft", "known_error": "These runs use's own PAW data, which differ from the ground state's."}, "notes": ["The gradients are for atoms at rest. Vzz is the tensor's principal value of largest size. A coupling is the size of eQVzz/h, for the isotope's tabulated quadrupole moment Q (Stone, IAEA, INDC(NDS)-0833, 2021). A site's number counts its element's sites in the structure's order.", "Spin–orbit coupling is left out, which can move the gradients at and beside Ir. In our tests it moved some heavy elements' by next to nothing, and Bi's in Bi₂Se₃ by over half."], "caution": "Some of these results are doubtful; see the notes after them.", "values": {"sites": {"Mg": {"Vzz_1e21_V_per_m2": -1.53, "asymmetry": 0.0, "isotope": "25Mg", "quadrupole_coupling_size_MHz": 7.36, "highest_NQR_line_MHz": 2.21}, "Ir1": {"Vzz_1e21_V_per_m2": 1.21, "asymmetry": 0.0, "Vzz_axis": "along c (towards a neighbouring Mg)", "isotope": "191Ir", "quadrupole_coupling_size_MHz": 23.9, "highest_NQR_line_MHz": 11.9}, "Ir2": {"Vzz_1e21_V_per_m2": 14.3, "asymmetry": 0.0, "Vzz_axis": "along c (along its bonds to Ga and Mg)", "isotope": "191Ir", "quadrupole_coupling_size_MHz": 283, "highest_NQR_line_MHz": 141}, "Ga": {"Vzz_1e21_V_per_m2": 8.1, "asymmetry": 0.0, "isotope": "69Ga", "quadrupole_coupling_size_MHz": 33.5, "highest_NQR_line_MHz": 16.7}}}, "structure": {"cell": {"a": 4.322, "c": 20.533}, "sites": [["Mg", "6c", 0, 0, 0.1306], ["Ir", "3a", 0, 0, 0], ["Ir", "6c", 0, 0, 0.263], ["Ga", "6c", 0, 0, 0.3904]], "relaxed_in": "r²SCAN", "starting_structure": "a calculated one from the Alexandria database"}, "ground_state": {"method": "r²SCAN", "program": "dft", "energy_above_hull_meV_per_atom": null, "magnetic_order": "none"}, "notes_on_the_results": {"notes": ["At Ir1, a coarser mesh of k-points changes the gradient by 8%.", "By Löwdin's projections in the DFT code, Ir1's d orbitals hold 8.18 electrons, and dxy + dx²−y² − (dxz + dyz)/2 − dz² is −0.14, with z along the axis of Vzz; Ir2's d orbitals hold 8.39 electrons, and dxy + dx²−y² − (dxz + dyz)/2 − dz² is −0.11, with z along the axis of Vzz. These counts move charge from anions to cations, so they compare only between sites with like neighbours, and to about 0.03 electron. A positive imbalance makes Vzz more positive, but uneven p orbitals, which aren't counted, often outweigh it.", "The gradient at Ir1 and Ir2 is less sure than the known error says.", "At Mg and Ga, a coarser mesh of k-points may change the gradient by up to a quarter, or by 0.04 × 10²¹ V/m² where it is small.", "The remaining notes are on the crystal's structure and ground state.", "We don't give the energy above the hull, which is in doubt."]}, "run_times": {"this_property": ["r²SCAN single point with electric field gradients (7 atoms, 4,000 k-points): 47 s on 4 vCPUs (Intel Xeon).", "r²SCAN single point with electric field gradients on a coarser k-mesh as a check (7 atoms, 2,048 k-points): 57 s on 4 vCPUs (Intel Xeon).", "r²SCAN single point (7 atoms, 864 k-points): 14 s on 4 vCPUs (AMD EPYC).", "Together these used 7.9 vCPU-minutes."]}}